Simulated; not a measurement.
{"formula": "Mg2GeSe4", "space_group": "Pnma", "property": "point defect", "of": {"defect": "Ge on Mg's site", "site": ["Mg", "4a", 0, 0, 0]}, "method": {"name": "r²SCAN supercell at one k-point, searched from several starting structures in PBEsol, corrected for its size, and set against HSE06's band edges", "program": "VASP 6.6.1, with our DFT code for the band edges and the permittivity, and pydefect 0.10.1 for the correction", "known_error": "This sort of defect wasn't checked systematically, but donors' levels deeper than 0.1 eV were 0.4 eV from measured ones on average, and anion vacancies' 0.6 eV; formation energies were 0.5 eV off for Schottky and Frenkel pairs, nearly all in halides, and a like calculation of neutral oxygen vacancies was 0.8 eV off."}, "notes": ["Charges from +2 to 0 were calculated, in a supercell of 56 atoms whose images lie 10.1 Å apart. There, at one mean-value k-point, away from Γ, VASP relaxed twelve defect structures with PBEsol, and then, with r²SCAN, the best at each charge that the defect held. A relaxation stops, often at its first step in the second functional, once it is predicted to gain under 4 meV more in the first or 8 meV in the second, and that gain is counted. One that runs out of steps may have up to 50 meV left. The size correction (after Kumagai and Oba) uses a static permittivity of 9.8 to 11.5 by axis. Of two sites it is on the one that is lowest at a charge of +2, by 0.23 eV in PBEsol. Its other charges were started only there, and on another site its levels may differ.", "The remaining notes are on the crystal's structure and ground state.", "The gap in r²SCAN is typically 20 to 30% too narrow, by our tests."], "caution": "Some of these results are doubtful; see the notes after them.", "structure": {"cell": {"a": 13.503, "b": 7.856, "c": 6.341}, "sites": [["Mg", "4a", 0, 0, 0], ["Mg", "4c", 0.2312, 0.25, 0.4968], ["Ge", "4c", 0.4116, 0.25, 0.9108], ["Se", "4c", 0.0709, 0.25, 0.748], ["Se", "4c", 0.4073, 0.25, 0.2787], ["Se", "8d", 0.168, 0.5157, 0.2458]], "relaxed_in": "r²SCAN", "starting_structure": "a calculated one from the Materials Project"}, "values": {"host_band_gap_eV": 2.43, "stable_charges": [2, 1, 0], "further_charges_may_be_stable": true, "transition_levels": [{"charges": "+2/+1", "above_valence_band_eV": 0.48, "below_conduction_band_eV": 1.95}, {"charges": "+1/0", "above_valence_band_eV": 0.86, "below_conduction_band_eV": 1.56}], "formation_energy_with_fermi_level_at_valence_band_top_eV": {"+2": -0.88, "+1": -0.4, "0": 0.47}, "formation_energy_with_fermi_level_in_mid_gap_eV": 0.47, "growth_for_these_energies": {"favours_the_defect": "most", "chemical_potentials_from_elements_at_0_K_eV": {"Ge": 0.0, "Mg": -2.52}, "in_equilibrium_with": ["elemental Ge", "solid GeSe₂ from the Materials Project"]}, "opposite_growth": {"chemical_potentials_from_elements_at_0_K_eV": {"Ge": -0.99, "Mg": -2.91}, "in_equilibrium_with": ["solid MgSe from the Materials Project", "solid MgSe₂ from the Materials Project"], "adds_to_formation_energy_eV": 0.6}, "unpaired_electrons": {"+2": 0, "+1": 1, "0": 0}, "capture_of_a_carrier": {"charge_before": 1, "captures": "electron", "zero_phonon_line_eV": 1.56, "relaxation_energy_eV": 0.33, "mean_phonon_energy_meV": 24, "huang_rhys_factor": 14.0, "classical_barrier_to_nonradiative_capture_eV": 1.12, "emission_peak_if_radiative_eV": 1.23, "emission_width_at_300_K_eV": 0.32}}, "ground_state": {"method": "r²SCAN", "program": "our DFT code", "energy_above_hull_meV_per_atom": 0, "magnetic_order": "none"}, "notes_on_the_results": {"notes": ["Aligned by the mean electrostatic potential, HSE06's valence-band top lies 0.34 eV below r²SCAN's, and its conduction-band bottom 0.22 eV above r²SCAN's, whose gap is 1.87 eV with the supercell's settings. Unless it is said below, a deep level stays put while those edges move, so its depth changes by that edge's shift.", "At a charge of +2, it has 6 Se at 2.60 to 2.64 Å, where Mg had 6 Se at 2.71 to 2.76 Å. At a charge of +1, with one unpaired electron and 59% of the atoms' spin on one Ge and three Se, it has 6 Se at 2.70 Å, where Mg had 6 Se at 2.71 to 2.76 Å. At a charge of 0, it has 6 Se at 2.77 to 2.81 Å, where Mg had 6 Se at 2.71 to 2.76 Å.", "At a charge of +1 the defect can capture an electron from the conduction-band bottom, which frees 1.56 eV. The atoms then move, by 2.2 amu^½ Å in mass-weighted distance, and give 0.33 eV to phonons, so the emission peaks at 1.23 eV. Of that relaxation, 0.12 eV is the correction for the cell's size, mostly for the ions' polarisation beyond it. The motion and its forces are only those within the cell. By the forces that set off that motion, the phonons' mean energy is 24 meV, and so the Huang–Rhys factor is 14. That makes the band 0.21 eV wide at half its height in the cold, and 0.32 eV at 300 K. The two states' parabolas cross 1.1 eV up, which is the classical barrier to capture without light. Any error in HSE06's gap passes into these energies. Stiff modes rule the phonons' mean energy, so the Huang–Rhys factor is a lower bound. In our tests in GaN, this method's emission peaks were 0.15 to 0.9 eV too low.", "No run was made at a negative charge, since the search stops where PBEsol shows no level of the defect's own for more electrons, so such a state isn't ruled out.", "With the Fermi level less than 0.44 eV above the valence-band top its energy is below zero, so it would form until it had pushed the Fermi level back.", "Only the nearest neighbours are listed, so longer bonds may be left out. HSE06 often makes so wide a gap too narrow, by a few tenths of an eV or, in the widest, by over 2 eV, so levels may lie further from one edge or both than is given, and one just inside the true gap may be missed. The edges' error also passes into the formation energies of charged states, and of those with a shallow or localised carrier.", "The remaining notes are on the crystal's structure and ground state.", "Learned potentials relaxed some other structures of this formula and put them higher, and DFT didn't calculate them, so one may still be lower."]}, "run_times": {"this_property": ["Our DFT code, r²SCAN single point (28 atoms, 18 k-points): 24 s on 4 vCPUs (AMD EPYC).", "Our DFT code, HSE06 single point with band energies (28 atoms, 18 k-points, bands at 1 k-point): 2.7 min on 32 vCPUs (AMD EPYC).", "Our DFT code, r²SCAN single point with band energies (28 atoms, 32 k-points, bands at 4 k-points): 13 s on 16 vCPUs (AMD EPYC).", "Our DFT code, r²SCAN DFPT Γ-point phonons, permittivity and Born charges with their ground state (28 atoms, 24 k-points, further k-points of its own for the field's response): 5.5 min on 16 vCPUs (AMD EPYC).", "pydefect, finite-size charge corrections, 10 runs: 2 to 3 s each on 4 vCPUs (AMD EPYC), summing to 26 s.", "Its runs, timed or not, include those on the perfect crystal, and any on an element, but not those behind its hull of competing phases."]}}